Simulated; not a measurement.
{"material": "amorphous C₈₄H₉Si₇ at 2.895 g/cm³", "family": "covalent amorphous films", "design": {"base": "C", "second": "Si", "second_percent": 7, "third": "H", "third_percent": 9, "fourth": null, "fourth_percent": 0, "packing": 94}, "nominal_atomic_percent": {"C": 84.0, "H": 9.0, "Si": 7.0}, "method": "One cell of this glass, which learned potentials quenched from the melt and DFT then relaxed. One cell's values scatter about the glass's. Springs hindered gas molecules from forming while it was hot, and where there is Si they also hinder any O from bonding to C or H. The density is an input. So fast a quench leaves far more dangling bonds than a real film has, and the composition may really crystallise or unmix. VASP then calculated the cells in r²SCAN+rVV10 at one k-point, without spin. A cell counts as relaxed if no force is over 0.15 eV/Å. A learned potential proposes how the ions follow a strain or a field, and directions in which it slides are pinned. That can leave one cell's modulus a fifth too high. The moduli are Voigt's averages, an upper bound. Neighbours are counted within 0.4 Å of the sum of their covalent radii but not across four-membered rings, and their means are over the atoms other than hydrogen. The mean bond length averages each kind of bond's median, and leaves out bonds to hydrogen. The formation energy is from the elements' crystals and molecules, whose runs had their own cutoff and k-meshes, with no correction. The electrons' responses are plain r²SCAN's. The spectrum is of independent electrons on a finer mesh, with the empty bands raised by HSE06's shift. The index is at 633 nm, from ε∞ in a finite field, with that spectrum's dispersion. A defect's absorption can pull a cell's index below √ε∞.", "check_against_measurements": {"summary": "Against measurements on deposited films, at their measured densities, this method's mean error, and its root-mean-square error in a change, were: Young's modulus 15% high and 31% (9 cases, and 4 with no value); index 31% high and 76% (10 cases, and 7 with no value); dielectric constant κ 4% low and 23% (13 cases, and 1 with no value). Over amorphous materials of all sorts, they were 1% high and 2% for 50 bond lengths, and 1% high and 13% for 53 coordination numbers. The index did no better than predicting no change. No formation energy or thermal conductivity was compared.", "properties": {"Young's modulus": {"bar": "missed, with an error in a change of 31%, against a bar of 22% and 143% for predicting no change", "least_change_taken_as_resolved": "37%"}, "dielectric constant κ": {"bar": "missed, with an error in a change of 23%, against a bar of 15% and 40% for predicting no change", "least_change_taken_as_resolved": "27%"}, "mean bond length": {"bar": "missed, with an error in a change of 2.7% among films, against a bar of 2% and 22% for predicting no change", "least_change_taken_as_resolved": "4%"}, "mean coordination number": {"bar": "missed, with an error in a change of 13% (15% among films), against a bar of 10% and 69% for predicting no change", "least_change_taken_as_resolved": "17%"}}, "failed": {"refractive index": "an error in a change of 76%, against a bar of 3.5% and 18% for predicting no change"}}, "atoms_in_the_cell": {"C": 90, "H": 10, "Si": 7}, "density_g_per_cm3": 2.895, "youngs_modulus_gpa": 485.083, "mean_coordination": 3.67, "mean_bond_length_angstrom": 1.579, "formation_energy_ev_per_atom": 0.561, "pressure_gpa": 10.045, "bulk_modulus_gpa": 269.753, "shear_modulus_gpa": 202.069, "hse06_gap_between_levels_at_gamma_ev": 0.295, "failures": ["It gave no response to a field. Its gap in r²SCAN is under 0.25 eV, which is too narrow for a finite field."], "structure_from_the_learned_potential": {"cubic_cell_side_angstrom": 9.039, "positions_angstrom": {"C": [[2.218, 4.941, 6.315], [4.636, 8.853, 5.324], [2.152, 1.419, 4.863], [3.655, 5.41, 8.503], [5.472, 7.674, 8.934], [3.469, 1.988, 5.344], [5.393, 6.74, 4.023], [8.931, 4.871, 7.376], [4.15, 3.636, 1.236], [0.956, 7.053, 7.963], [5.097, 4.671, 1.646], [7.913, 1.791, 1.153], [5.599, 5.826, 7.069], [5.21, 3.39, 5.84], [7.351, 2.553, 3.936], [4.595, 6.103, 1.591], [1.851, 5.865, 1.115], [2.148, 7.982, 5.738], [6.977, 1.436, 4.889], [2.941, 1.658, 8.901], [2.121, 6.48, 3.401], [3.027, 8.314, 8.047], [6.918, 5.927, 0.683], [1.007, 4.314, 6.716], [5.109, 7.157, 2.548], [3.854, 7.845, 0.132], [5.817, 1.935, 5.829], [5.83, 6.882, 1.163], [0.324, 3.606, 2.336], [4.386, 2.327, 1.615], [5.4, 1.973, 2.564], [1.463, 1.048, 2.419], [1.289, 2.63, 4.982], [5.841, 5.233, 4.024], [5.891, 8.153, 4.85], [6.22, 1.691, 7.225], [7.932, 5.436, 1.624], [7.855, 3.188, 0.586], [3.349, 3.0, 8.11], [1.486, 0.292, 5.753], [3.04, 5.93, 7.077], [6.137, 2.956, 3.131], [1.973, 4.44, 0.76], [7.536, 6.654, 8.464], [3.849, 1.21, 0.884], [5.027, 4.936, 8.115], [2.25, 7.33, 7.198], [2.152, 7.876, 3.027], [4.531, 8.578, 2.523], [0.834, 2.95, 6.245], [7.599, 3.831, 4.628], [4.325, 6.376, 6.338], [6.037, 4.772, 0.234], [2.801, 4.462, 4.932], [5.754, 4.372, 2.952], [1.416, 3.368, 1.37], [6.082, 8.995, 8.894], [3.475, 8.079, 4.916], [4.814, 3.497, 7.528], [5.735, 0.528, 2.768], [8.303, 4.165, 1.528], [3.465, 6.388, 0.65], [1.065, 5.805, 2.704], [7.581, 4.216, 7.332], [0.451, 1.855, 7.193], [8.602, 4.718, 4.448], [8.818, 6.262, 7.663], [3.252, 8.701, 3.497], [3.207, 4.101, 0.074], [4.593, 1.137, 5.563], [6.583, 0.194, 4.019], [1.179, 8.639, 2.433], [3.025, 5.809, 4.227], [2.521, 0.555, 7.996], [8.693, 6.378, 2.456], [1.705, 3.795, 4.249], [2.593, 1.081, 3.449], [0.73, 4.503, 3.438], [5.881, 2.692, 8.177], [6.892, 3.695, 8.646], [6.753, 5.161, 6.386], [6.229, 6.975, 7.746], [3.848, 3.309, 5.222], [3.985, 8.935, 1.18], [6.327, 0.417, 7.615], [6.287, 4.4, 5.239], [1.096, 7.159, 0.332], [1.486, 0.818, 7.096], [4.047, 6.665, 4.833], [1.699, 1.958, 0.988]], "H": [[1.834, 7.923, 0.504], [7.554, 8.808, 3.702], [3.282, 1.866, 3.199], [5.55, 2.174, 0.019], [1.494, 7.306, 5.197], [7.84, 7.653, 8.783], [4.401, 7.402, 6.707], [8.188, 6.62, 3.397], [7.721, 3.3, 6.768], [2.635, 3.073, 7.322]], "Si": [[8.535, 0.636, 6.005], [6.972, 0.31, 1.327], [8.813, 1.962, 2.814], [0.166, 2.03, 8.98], [6.839, 8.13, 6.452], [8.853, 7.912, 1.523], [8.249, 6.143, 5.68]]}}, "structure_relaxed_by_dft": {"cubic_cell_side_angstrom": 9.039, "positions_angstrom": {"C": [[2.219, 4.928, 6.309], [4.661, 8.847, 5.311], [2.162, 1.417, 4.869], [3.648, 5.418, 8.498], [5.467, 7.672, 8.929], [3.485, 1.979, 5.348], [5.394, 6.737, 4.025], [8.941, 4.878, 7.408], [4.137, 3.635, 1.24], [0.913, 7.133, 7.952], [5.101, 4.668, 1.636], [7.92, 1.77, 1.153], [5.605, 5.825, 7.063], [5.222, 3.377, 5.833], [7.359, 2.549, 3.927], [4.589, 6.102, 1.592], [1.838, 5.892, 1.108], [2.15, 7.991, 5.736], [7.005, 1.422, 4.878], [2.919, 1.671, 8.914], [2.117, 6.475, 3.414], [3.006, 8.317, 8.057], [6.911, 5.921, 0.69], [1.003, 4.332, 6.682], [5.101, 7.153, 2.552], [3.849, 7.849, 0.13], [5.837, 1.932, 5.826], [5.821, 6.877, 1.169], [0.33, 3.616, 2.343], [4.354, 2.332, 1.635], [5.38, 1.968, 2.593], [1.466, 1.042, 2.416], [1.299, 2.628, 4.961], [5.841, 5.219, 4.021], [5.917, 8.13, 4.846], [6.251, 1.685, 7.23], [7.918, 5.428, 1.639], [7.884, 3.187, 0.557], [3.341, 3.006, 8.107], [1.459, 0.299, 5.724], [3.027, 5.939, 7.084], [6.145, 2.947, 3.115], [1.963, 4.461, 0.765], [7.538, 6.649, 8.493], [3.837, 1.207, 0.895], [5.029, 4.942, 8.114], [2.236, 7.341, 7.192], [2.143, 7.875, 3.029], [4.513, 8.574, 2.535], [0.808, 2.953, 6.197], [7.605, 3.824, 4.616], [4.326, 6.382, 6.338], [6.03, 4.764, 0.242], [2.83, 4.45, 4.928], [5.751, 4.37, 2.943], [1.458, 3.386, 1.413], [6.107, 8.982, 8.887], [3.479, 8.09, 4.916], [4.808, 3.5, 7.525], [5.724, 0.517, 2.776], [8.314, 4.168, 1.518], [3.462, 6.395, 0.645], [1.048, 5.81, 2.719], [7.579, 4.214, 7.338], [0.43, 1.86, 7.176], [8.605, 4.716, 4.46], [8.825, 6.249, 7.716], [3.249, 8.705, 3.498], [3.201, 4.109, 0.071], [4.611, 1.129, 5.563], [6.599, 0.183, 4.014], [1.173, 8.636, 2.429], [3.032, 5.807, 4.225], [2.518, 0.562, 7.996], [8.665, 6.376, 2.491], [1.766, 3.773, 4.201], [2.594, 1.074, 3.45], [0.727, 4.506, 3.448], [5.875, 2.689, 8.18], [6.888, 3.691, 8.641], [6.76, 5.154, 6.38], [6.25, 6.966, 7.743], [3.863, 3.303, 5.208], [3.968, 8.931, 1.192], [6.347, 0.404, 7.612], [6.285, 4.387, 5.238], [1.072, 7.192, 0.344], [1.483, 0.827, 7.091], [4.051, 6.667, 4.826], [1.706, 1.977, 0.98]], "H": [[1.816, 7.954, 0.53], [7.571, 8.796, 3.685], [3.287, 1.857, 3.2], [5.532, 2.179, 0.021], [1.51, 7.311, 5.182], [7.821, 7.652, 8.826], [4.412, 7.403, 6.712], [8.144, 6.613, 3.432], [7.73, 3.296, 6.77], [2.637, 3.068, 7.304]], "Si": [[8.54, 0.65, 5.977], [6.959, 0.312, 1.338], [8.818, 1.976, 2.792], [0.154, 2.048, 8.963], [6.906, 8.127, 6.445], [8.83, 7.9, 1.544], [8.249, 6.128, 5.69]]}}, "run_times": ["melt and quenches on learned NEPs in LAMMPS, and an anneal on PET-MAD-S 1.6, 6 runs (104 to 110 atoms): 3,988 to 6,692 s each on 4 vCPUs (AMD EPYC).", "r²SCAN+rVV10 relaxation in VASP, 5 runs (104 to 110 atoms): 281 to 1,026 s each on 16 vCPUs (AMD EPYC, Intel Xeon).", "r²SCAN response to a field in VASP, with no result, 2 runs: 36 to 61 s each on 16 vCPUs (AMD EPYC, Intel Xeon).", "r²SCAN+rVV10 elastic constants in VASP, 4 runs (107 to 110 atoms): 583 to 906 s each on 16 vCPUs (AMD EPYC, Intel Xeon).", "HSE06 levels in VASP, 4 runs (107 to 110 atoms): 51 to 822 s each on 16 vCPUs (AMD EPYC, Intel Xeon).", "r²SCAN optical spectrum in VASP, 4 runs (107 to 110 atoms): 200 to 365 s each on 16 vCPUs (AMD EPYC, Intel Xeon).", "r²SCAN response to a field in VASP, 2 runs (108 to 110 atoms): 1,180 to 1,270 s each on 16 vCPUs (AMD EPYC).", "r²SCAN+rVV10 force constants in VASP, 2 runs (108 to 110 atoms): 461 to 816 s each on 16 vCPUs (AMD EPYC)."]}